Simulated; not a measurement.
{"formula": "CrI3", "space_group": "C2/m", "property": "magnetic ground state among collinear orders", "method": {"name": "r²SCAN+U+rVV10 (U = 1 eV on Cr)", "program": "dft", "known_error": "On oxides and halides with a U in our tests, it told rightly whether a magnet has a net moment or is an antiferromagnet in 158 of 184, missed measured ordered moments by 0.3 μB on average, and gave an order to 10 of 11 that really have none. Its competing phases and elements may have used one too. Put on one zero, their energies agreed within 0.13 meV per atom in nine of ten, but about one magnetic run in fifty ended in another state."}, "notes": ["The moments are spins alone, and a site's is that within a sphere whose radius is about 0.4 of its atom's shortest bond.", "A label such as I1 counts that element's sites, in the structure's order.", "The values with spin–orbit coupling rest on a further run, with no atom moved and the spins started along c. All the others leave it out.", "In our tests on five chlorides and bromides, the gap in r²SCAN with a U was up to 1.5 eV too narrow.", "With spin–orbit coupling a gap in r²SCAN+U+rVV10 is usually too narrow, so it needn't be nearer the real one than the gap without."], "caution": "Some of these results are doubtful; see the notes after them.", "values": {"magnetic_order": "ferromagnetic", "kind_of_order_is_decided_in_this_method": false, "net_moment_μB_per_formula_unit": 3.0, "magnetisation_T": 0.25, "site_moments_μB": {"Cr": 3.18, "I1": -0.1, "I2": -0.1}, "with_spin_orbit": {"sizes_of_spin_moments_μB": {"Cr": 3.2}, "net_spin_moment_μB_per_formula_unit": 3.02}, "without_it_on_the_same_k_points": {"sizes_of_spin_moments_μB": {"Cr": 3.19}, "net_spin_moment_μB_per_formula_unit": 3.0}, "list_of_orders": [{"order": "parallel spins", "energy_meV_per_magnetic_atom": 0}, {"order": "spins opposed in none of the Cr–Cr pairs at 3.99 Å, all at 7.03 Å and all at 7.07 Å", "energy_meV_per_magnetic_atom": 0.2}, {"order": "spins opposed in 1/3 of the Cr–Cr pairs at 3.99 Å, none at 7.03 Å and none at 7.07 Å", "energy_meV_per_magnetic_atom": 11.7}, {"order": "spins opposed in 1/3 of the Cr–Cr pairs at 3.99 Å, none at 7.03 Å and 1/4 at 7.07 Å", "energy_meV_per_magnetic_atom": 12.7}, {"order": "spins opposed in all of the Cr–Cr pairs at 3.99 Å, all at 7.03 Å and none at 7.07 Å", "energy_meV_per_magnetic_atom": 28}]}, "measured": ["Measured on CrI3 (R-3): ordered moment 3 μB (for Cr, 4 K, neutron powder diffraction).", "Measured on CrI3 (P3112): saturation magnetisation 0.269 T.", "Measured on CrI3 (phase not stated): saturation magnetisation 0.269 T.", "Measured on CrI3 (phase not stated): saturation moment per atom 0.775 μB (approximate).", "Measured on CrI3 (R-3): saturation moment per atom 0.75 μB (SQUID magnetometry)."], "structure": {"cell": {"a": 6.915, "b": 11.972, "c": 7.027, "beta": 108.31}, "sites": [["Cr", "4g", 0, 0.1666, 0], ["I", "4i", 0.2229, 0, 0.2378], ["I", "8j", 0.2498, 0.1756, 0.7657]], "relaxed_in": "r²SCAN+U+rVV10 (U = 1 eV on Cr)", "starting_structure": "a calculated one from the Open Quantum Materials Database"}, "ground_state": {"method": "r²SCAN+U+rVV10", "program": "dft", "energy_above_hull_meV_per_atom": 0}, "notes_on_the_results": {"notes": ["By their coarse meshes of k-points, the list's energies can be several meV off.", "The magnetic order is undecided, since the lowest states are too close to rank with confidence. One of them has opposed spins and no net moment, and the values are for another.", "This is the lowest state found from 13 collinear starts. The list's distances and energies, per Cr, are from rougher runs with fewer k-points, on the structure relaxed from parallel spins. With the full k-points, and relaxed only where that promised a gain, the best other state lies 0.3 meV per Cr higher. The gap depends on the order: in r²SCAN+U+rVV10 and on the same k-points, another state, with opposed spins and no net moment, has a gap that is 0.21 eV wider. The list leaves out further states, from +12.9 up."]}}